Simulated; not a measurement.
{"formula": "SrCdOS", "space_group": "P6_3mc", "property": "relaxed structure and formation energy", "method": {"name": "r²SCAN", "program": "dft", "known_error": "On compounds other than oxides and halides in our tests, it missed measured formation enthalpies by 0.06 eV per atom and volumes by 1.6% on average. Its competing phases and elements may have used any of our builds. Put on one zero, their energies agreed within 0.13 meV per atom in nine of ten, but about one magnetic run in fifty ended in another state."}, "notes": ["A learned potential took the relaxation's first steps, and DFT finished it. No distortion of lower symmetry was looked for, except any that an order of spins or orbitals brings, so the crystal may be unstable against one.", "The hull is built from a list of measured and predicted phases of these elements, in the same method. Most of those were relaxed by a learned potential and then loosely by DFT, which in a few left the potential's cell as it was.", "Our list of phases has no other structure of this formula, so none was compared.", "The gap of an oxide of Zn, Cd, In or tetravalent Sn in r²SCAN is often half the real one."], "structure": {"cell": {"a": 4.03, "c": 12.288}, "sites": [["Sr", "2b", "1/3", "2/3", 0], ["Cd", "2a", 0, 0, 0.2336], ["O", "2a", 0, 0, 0.0612], ["S", "2b", "1/3", "2/3", 0.3217]], "relaxed_in": "r²SCAN", "before_relaxation": {"source": "a calculated one from the Open Quantum Materials Database", "space_group": "P6_3mc", "cell": {"a": 4.035, "c": 12.396}, "sites": [["Sr", "2b", "1/3", "2/3", 0], ["Cd", "2a", 0, 0, 0.2338], ["O", "2a", 0, 0, 0.0609], ["S", "2b", "1/3", "2/3", 0.3226]]}}, "values": {"formation_energy_eV_per_atom": -1.911, "energy_above_hull_meV_per_atom": 0, "cohesive_energy_eV_per_atom": 4.08, "band_gap_eV": 2.4, "gap_is_direct": true, "least_direct_gap_eV": 2.4, "density_g_per_cm3": 4.77, "volume_Å3_per_atom": 21.6, "magnetic_order": "none", "dimensions_of_bonding": 3, "is_polar": true, "nearest_neighbours_Å": {"Cd–O": 2.12, "Sr–O": 2.45, "Cd–S": 2.57}, "neighbours": {"Sr": "3 O at 2.45 Å and 3 S at 3.20 Å [SrO₃S₃ octahedron, angles 78 to 111°]", "Cd": "1 O at 2.12 Å and 3 S at 2.57 Å [CdOS₃ tetrahedron, angles 103 to 115°]", "O": "1 Cd at 2.12 Å and 3 Sr at 2.45 Å", "S": "3 Cd at 2.57 Å and 3 Sr at 3.20 Å"}, "shortest_distances_of_other_pairs_Å": {"Sr–Cd": 3.7}, "lowest_mixture_of_other_formulas": [{"formula": "CdS", "space_group": "P6_3mc", "share_of_atoms": 0.5, "formation_energy_eV_per_atom": -0.81, "structure_is_from": "the Materials Project"}, {"formula": "SrO", "space_group": "Fm-3m", "share_of_atoms": 0.5, "formation_energy_eV_per_atom": -2.976, "structure_is_from": "the Materials Project"}], "energy_above_that_mixture_meV_per_atom": -18}, "notes_on_the_results": {"notes": ["Through its 3 O and 3 S, Sr shares edges with 6 Sr and 3 Cd, and corners with 6 Cd. Through its 1 O and 3 S, Cd shares edges with 3 Sr, and corners with 6 Sr and 6 Cd (Cd–S–Cd 103°).", "The formation energy is relative to fcc Sr (ferromagnetic in r²SCAN, unlike the real metal; the moments lower that metal by about 8 meV per Sr atom), hcp Cd, O₂ molecules and orthorhombic S₈.", "The relaxed crystal is itself among the listed phases, one from OQMD.", "No moments survive from a start with parallel spins.", "The band gap is direct, at Γ."]}, "run_times": {"relaxation_and_ground_state": ["The learned potential PET-MAD, first guess at the structure, which DFT may not use (8 atoms): 12 s on 4 vCPUs (Intel Xeon).", "r²SCAN single point, 2 runs (8 atoms): 7 s (243 k-points) and 12 s (72 k-points, spin-polarised) on 4 vCPUs.", "r²SCAN relaxation (8 atoms, 72 k-points, 5 steps): 9 s on 4 vCPUs (AMD EPYC).", "r²SCAN single point with band energies, 2 runs (8 atoms, 72 k-points): 7 s (bands at 3 k-points) and 14 s (bands at 48 k-points) on 4 vCPUs (Intel Xeon).", "Together these used 4.1 vCPU-minutes."]}}